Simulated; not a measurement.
{"formula": "KAg11V4O16", "space_group": "Pbca", "property": "relaxed structure and ground state", "method": {"name": "PBE+U (U = 2.4 eV on V)", "program": "dft", "in_general": "The crystal is relaxed with density functional theory in a plane-wave PAW code, using PBE+U, with spin. That is PBE, a GGA functional, with Dudarev's U of 2.4 eV on V, 2.8 eV on Cr, 3.9 eV on Mn, 3.5 eV on Fe, 3.32 eV on Co, 6.2 eV on Ni, 4.38 eV on Mo and 6.2 eV on W. DFT starts from a learned potential's guess (PET-MAD or PET-OMat) where that lies near the starting structure, and from the starting structure too where the guess goes far. A few collinear magnetic orders are tried wherever a moment survives, and the relaxation keeps the starting symmetry unless such an order, or an order of the orbitals, lowers it. All this is at 0 K, for perfectly ordered crystals, without zero-point energy, spin–orbit coupling or long-range dispersion forces. Each U acts on the metal's d orbitals, made orthogonal to its neighbours' orbitals. The values are those that Wang et al. use (2021, Sci. Rep. 11, 15496), but we refitted V's, Cr's and Fe's to measured enthalpies, since theirs act on other orbitals and are too strong on these. With a U the d electrons can settle in several states. So where a magnetic ion's electrons have a choice of orbitals, or a magnet has little or no gap, the DFT code searches for the lowest state within the cell. Where its orbitals have less symmetry than the crystal, the atoms are free to follow.", "caveats": ["The reference energies of O₂, F₂, Cl₂ and each metal with a U, and most values of U, were fitted to measured formation enthalpies, which may have included this crystal's."]}, "values": {"volume_Å3_per_atom": 15.24, "density_g_per_cm3": 5.74, "formation_energy_eV_per_atom": -1.312, "band_gap_eV": 1.0, "least_direct_gap_eV": 1.0, "magnetic_order": "none"}, "structure": {"cell": {"a": 10.408, "b": 17.406, "c": 10.767}, "sites": [["K", "4a", 0, 0, 0], ["Ag", "4b", 0, 0, 0.5], ["Ag", "8c", 0.0263, 0.1362, 0.2713], ["Ag", "8c", 0.0321, 0.6351, 0.7931], ["Ag", "8c", 0.2159, 0.6221, 0.9893], ["Ag", "8c", 0.2146, 0.1191, 0.4723], ["Ag", "8c", 0.25, 0.2461, 0.7598], ["V", "8c", 0.0013, 0.2381, 0.9773], ["V", "8c", 0.2443, 0.0025, 0.7317], ["O", "8c", 0.0807, 0.6747, 0.4342], ["O", "8c", 0.0849, 0.0014, 0.6791], ["O", "8c", 0.0855, 0.1999, 0.5771], ["O", "8c", 0.1111, 0.1884, 0.8852], ["O", "8c", 0.1065, 0.709, 0.1213], ["O", "8c", 0.1747, 0.0765, 0.1718], ["O", "8c", 0.1783, 0.5836, 0.6771], ["O", "8c", 0.2404, 0.0013, 0.8929]], "relaxed_in": "PBE+U (U = 2.4 eV on V)", "starting_structure": "a measured one from the Crystallography Open Database", "before_relaxation": {"space_group": "Pbca", "cell": {"a": 10.545, "b": 16.533, "c": 10.629}, "sites": [["K", "4a", 0, 0, 0], ["Ag", "4b", 0, 0, 0.5], ["Ag", "8c", 0.0185, 0.133, 0.2771], ["Ag", "8c", 0.0263, 0.632, 0.7862], ["Ag", "8c", 0.2149, 0.6259, 0.9903], ["Ag", "8c", 0.2156, 0.1233, 0.4781], ["Ag", "8c", 0.2449, 0.2462, 0.7547], ["V", "8c", 0.0012, 0.2316, 0.9866], ["V", "8c", 0.2405, 0.001, 0.7363], ["O", "8c", 0.0813, 0.6674, 0.421], ["O", "8c", 0.0836, 0.0002, 0.6836], ["O", "8c", 0.0892, 0.2055, 0.5844], ["O", "8c", 0.104, 0.1804, 0.8909], ["O", "8c", 0.104, 0.7136, 0.1089], ["O", "8c", 0.185, 0.0844, 0.1836], ["O", "8c", 0.1846, 0.5846, 0.6779], ["O", "8c", 0.2436, 0.0029, 0.8977]]}}, "measured": ["The calculation began from the structure of COD 1509622 (Jansen and Kovalevskiy, Zeitschrift fuer Anorganische und Allgemeine Chemie, 2006, doi:10.1002/zaac.200500411)."], "notes_on_the_results": {"notes": ["Relaxed KAg₁₁V₄O₁₆: space group Pbca, 128 atoms in the primitive cell, 15.24 Å³ per atom, 5.74 g/cm³", "Neighbours: K has 8 O at 2.76 to 3.23 Å [2 more O at 3.57 Å]. Ag1 has 4 O (2 at 2.12 and 2 at 2.94 Å, the nearest two 180° apart) and 4 Ag (2 at 3.06 and 2 at 3.09 Å). Ag2 and Ag3 have 4 O (2 at 2.15 to 2.20 and 2 at 2.57 to 2.71 Å, the nearest two 169 to 172° apart) and 2 Ag at 2.86 to 3.10 Å [AgO₄, with angles of 88 to 172°]. Ag4 and Ag5 have 4 O at 2.25 to 2.55 Å and 2 Ag at 2.86 to 3.09 Å [AgO₄, with angles of 82 to 156°]. Ag6 has 5 O (2 at 2.22 to 2.25 and 3 at 2.73 to 3.06 Å, the nearest two 173° apart) and 2 Ag at 3.00 and 3.10 Å [1 more O at 3.32 Å]. V1 and V2 have 4 O at 1.69 to 1.80 Å [VO₄ tetrahedron]. O1 has 1 V at 1.69 Å, 3 Ag (1 at 2.38, 1 at 2.57 and 1 at 2.92 Å) and 1 K at 3.23 Å. O2 has 1 V at 1.75 Å and 3 Ag (1 at 2.12, 1 at 2.64 and 1 at 2.71 Å). O3 has 1 V at 1.76 Å and 3 Ag (1 at 2.17, 1 at 2.25 and 1 at 2.73 Å). O4 and O5 have 1 V at 1.74 to 1.80 Å and 3 Ag at 2.20 to 2.60 Å. O6 and O7 have 1 V at 1.73 to 1.74 Å, 2 Ag (1 at 2.15 to 2.16 and 1 at 2.41 to 2.55 Å) and 1 K at 2.92 to 3.03 Å. O8 has 1 V at 1.74 Å, 3 Ag (1 at 2.31, 1 at 2.39 and 1 at 2.94 Å) and 1 K at 2.76 Å. The shortest Ag–V distance is 3.13 Å, K–Ag 3.64 Å and K–V 3.65 Å.", "DFT ends in this structure both from the starting structure and from a learned potential's guess.", "Formation energy: −1.312 eV per atom, from bcc K (space group Im-3m), fcc Ag (space group Fm-3m), V's fitted energy and O₂'s fitted energy.", "Magnetism: no moments. No lower state came from starting with parallel or opposed spins.", "Occupations of the d shells' natural orbitals, out of 1 for each spin, with U = 2.4 eV on V: V1, 0.36, 0.35, 0.34, 0.31, 0.30 in both spins; V2, 0.36, 0.35, 0.34, 0.31, 0.29 in both spins.", "Band gap (PBE+U): 1.00 eV, direct, at a point near k = (0, 0.33, 0). The valence bands are as high at Γ, to within 0.01 eV. Here k is in the reciprocal axes of the conventional cell."]}, "run_times": {"this_calculation": ["The learned potential PET-OMat, first guess at the structure, which DFT may not use (128 atoms): 26 s on 4 vCPUs (AMD EPYC).", "PBE+U single point, 5 runs (128 atoms): from 40 s (4 k-points, light settings) to 4.8 min (24 k-points) on 16 vCPUs, summing to 13 min.", "PBE+U relaxation, 2 runs (128 atoms): 2.9 min (18 k-points, 8 steps) and 8.1 min (8 k-points, 7 steps) on 16 vCPUs.", "PBE+U single point with band energies, 2 runs (128 atoms, 24 k-points): 1.8 min (bands at 9 k-points) and 4.6 min (bands at 33 k-points) on 16 vCPUs (AMD EPYC).", "Together these used 8.2 vCPU-hours."]}}